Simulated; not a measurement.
{"formula": "KCd4AsP2", "space_group": "R-3m", "property": "spin–orbit splittings at the band edges", "method": {"name": "r²SCAN with spin–orbit coupling", "program": "dft", "known_error": "In our tests on 11 semiconductors with no atom heavier than tellurium, r²SCAN's split-off energies were typically 5% under the measured ones (in Carrier and Wei, arXiv:cond-mat/0403409), while its gaps are usually too narrow, and its spin splittings have had only one test against measurement (Sakano et al., arXiv:1205.3005)."}, "notes": ["The bands, and so the gap, were made self-consistent with spin–orbit coupling, with no atom moved.", "The crystal has an inversion, which with time reversal keeps every level twofold, so no band's spins are split."], "caution": "The crystal's structure or ground state is in some doubt; see the notes after the results.", "values": {"r²SCAN_gap_without_the_coupling_eV": 0.32, "r²SCAN_gap_with_the_coupling_eV": 0.27, "valence_top_at": "Γ", "conduction_bottom_at": "Γ", "valence_spin_splitting_meV": 0, "valence_spin_splitting_coefficient_α_eV_Å": 0, "conduction_spin_splitting_meV": 0, "conduction_spin_splitting_coefficient_α_eV_Å": 0}, "structure": {"cell": {"a": 4.378, "c": 35.666}, "sites": [["K", "3a", 0, 0, 0], ["Cd", "6c", 0, 0, 0.2], ["Cd", "6c", 0, 0, 0.4076], ["As", "3b", 0, 0, 0.5], ["P", "6c", 0, 0, 0.2722]], "relaxed_in": "r²SCAN+rVV10", "starting_structure": "a calculated one from the Open Quantum Materials Database"}, "ground_state": {"method": "r²SCAN+rVV10", "program": "dft", "energy_above_hull_meV_per_atom": 0, "magnetic_order": "none"}, "notes_on_the_results": {"notes": ["Without the coupling, neither edge is a threefold level that lies clear of the other bands, so no split-off energy is given.", "The remaining notes are on the crystal's structure and ground state.", "In r²SCAN+rVV10, a gap as narrow as this crystal's is often half the real one, or less."]}, "run_times": {"this_property": ["r²SCAN single point, 2 runs (8 atoms): 5 s (64 k-points) and 10 s (242 k-points) on 4 vCPUs (Intel Xeon).", "r²SCAN single point with band energies, 2 runs (8 atoms, 121 k-points): 7 s (bands at 3 k-points) and 12 s (bands at 88 k-points) on 4 vCPUs.", "r²SCAN+SOC single point with band energies (8 atoms, 100 k-points, with a search for the band edges over many further k-points): 11 s on 16 vCPUs (AMD EPYC).", "Together these used 5.2 vCPU-minutes."]}}